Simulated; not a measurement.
{"formula": "ZrTi2In", "space_group": "P4/mmm", "property": "magnetic ordering temperature, exchange couplings and magnons", "method": {"name": "r²SCAN linear response, with a classical Monte Carlo", "program": "The DFT code and UppASD 6.0.2"}, "notes": ["The spins are turned slightly, with all the electrons free to relax, and the energy is mapped on E = −Σ J e·e over pairs of unit vectors, so a positive J favours parallel spins.", "The Curie–Weiss temperature is much rougher than an ordering temperature, and can have the wrong sign where couplings compete.", "A coupling's neighbours are the number of such pairs that an atom of its first site has, on average.", "The remaining notes are on the crystal's structure and ground state.", "r²SCAN can give a metal moments that are too large, or that the real one lacks, and can choose the wrong order."], "caution": "Some of these results are doubtful; see the notes after them.", "values": {"neel_temperature_K": 343, "mean_field_temperature_K": 407, "curie_weiss_temperature_K": -64, "model_keeps_the_order": true, "magnon_bandwidth_meV": 214, "fastest_magnon_speed_km_per_s": 53, "mean_spins_with_what_they_induce_μB": {"Ti": 1.62}, "chief_couplings": [{"pair": "Ti–Ti", "distance_Å": 3.05, "neighbours": 4, "spins": "parallel", "J_meV": 7.9}, {"pair": "Ti–Ti", "distance_Å": 4.26, "neighbours": 2, "spins": "opposed", "J_meV": -7.6}, {"pair": "Ti–Ti", "distance_Å": 4.31, "neighbours": 2, "spins": "parallel", "J_meV": -14.6}, {"pair": "Ti–Ti", "distance_Å": 4.31, "neighbours": 2, "spins": "parallel", "J_meV": 3.9}, {"pair": "Ti–Ti", "distance_Å": 5.24, "neighbours": 8, "spins": "opposed", "J_meV": 1.8}, {"pair": "Ti–Ti", "distance_Å": 6.06, "neighbours": 4, "spins": "opposed", "J_meV": -8.9}, {"pair": "Ti–Ti", "distance_Å": 6.06, "neighbours": 4, "spins": "opposed", "J_meV": -2.3}, {"pair": "Ti–Ti", "distance_Å": 6.1, "neighbours": 4, "spins": "parallel", "J_meV": 6.8}, {"pair": "Ti–Ti", "distance_Å": 8.62, "neighbours": 2, "spins": "parallel", "J_meV": 4.2}, {"pair": "Ti–Ti", "distance_Å": 8.62, "neighbours": 2, "spins": "parallel", "J_meV": 0.5}]}, "structure": {"cell": {"a": 4.312, "c": 4.264}, "sites": [["Zr", "1a", 0, 0, 0], ["Ti", "2e", 0, 0.5, 0.5], ["In", "1c", 0.5, 0.5, 0]], "relaxed_in": "r²SCAN", "starting_structure": "a calculated one from the Alexandria database"}, "ground_state": {"method": "r²SCAN", "program": "dft", "energy_above_hull_meV_per_atom": 14, "magnetic_order": "antiferromagnetic"}, "notes_on_the_results": {"notes": ["In this calculation it is a metal.", "All of one atom's couplings add up to: Ti +105 meV. In such a sum each counts as positive where it favours this order. The model fades them out between 12 and 24 Å, and each sum is of the faded ones, though the chief couplings are given whole. In the model, parallel spins lie 61 meV per spin above this order, with the structure held.", "In the model this order is stable against every small turn, so no spiral, canting or other order lies lower.", "Couplings that oppose this order cancel 42% of those that favour it. The Monte Carlo's figure is sensitive to errors in that share.", "The magnons are from linear spin-wave theory without anisotropy. The higher magnons would be broadened by the electrons' spin flips.", "The response is on a k-mesh of 512 points, with a smearing of 0.1 eV.", "A metal's distant couplings converge slowly. In our test on 142 metals of up to 16 atoms, by the force theorem, a k-mesh 1.5 times as fine, with the couplings faded out by 36 Å, changed the mean-field temperature by a median 1%. It changed those stiffnesses and magnon speeds that we would give as values by a median 3%, and one in ten by over 14%, and it reversed the order's stability against small turns in 9 of the metals."]}, "run_times": {"this_property": ["r²SCAN single point (8 atoms, 100 k-points, spin-polarised, light settings): 8 s on 4 vCPUs (Intel Xeon).", "r²SCAN single point with exchange couplings (8 atoms, 512 k-points, spin-polarised): 12 min on 8 vCPUs (Intel Xeon).", "UppASD, classical Heisenberg Monte Carlo temperature scan with the model's ground state and spin waves (4 spins and 2,948 couplings per cell, supercells of some thousands of spins): 6.1 min on 4 vCPUs (Intel Xeon).", "Together these used 2.0 vCPU-hours."]}}